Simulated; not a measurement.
{"formula": "SrNb2F11", "space_group": "Ibam", "property": "Bader charges", "method": {"name": "r²SCAN, with Bader's analysis of the density", "program": "our DFT code", "known_error": "In our tests on over 100 crystals, our DFT code's and VASP's mean charges of an element differed by 0.01 e in the median, and by about 0.3 e at most, in perchlorates, where our DFT code's match a calculation with all the electrons."}, "notes": ["A Bader charge is not an oxidation state: in a salt it's usually smaller, and in an alloy it also counts how the atoms share the space.", "Our own script averages the atoms' charges, and gives any maximum of the density on a bond between two like atoms of a non-metal or metalloid to those atoms.", "Electrons between the atoms, as in an electride, count as an atom's unless the density has a maximum there.", "The remaining notes are on the crystal's structure and ground state.", "Without a U, r²SCAN can turn an insulating oxide or halide with moments into a metal.", "r²SCAN can give a metal moments that are too large, or that the real one lacks, and can choose the wrong order."], "caution": "The crystal's structure or ground state is in some doubt; see the notes after the results.", "values": {"mean_charges_e": {"Sr": 1.78, "Nb": 2.98, "F": -0.7}, "mean_basin_volumes_Å3": {"Sr": 16.3, "Nb": 9.4, "F": 14.8}}, "structure": {"cell": {"a": 7.682, "b": 10.006, "c": 11.189}, "sites": [["Sr", "4a", 0, 0, 0.25], ["Nb", "8j", 0.1315, 0.3202, 0], ["F", "4d", 0.5, 0, 0], ["F", "8j", 0.135, 0.7166, 0], ["F", "16k", 0.0971, 0.1926, 0.1284], ["F", "16k", 0.2445, 0.0764, 0.3801]], "relaxed_in": "r²SCAN", "starting_structure": "a calculated one from the Alexandria database"}, "ground_state": {"method": "r²SCAN", "program": "our DFT code", "energy_above_hull_meV_per_atom": 29, "magnetic_order": "ferromagnetic", "kind_of_order_is_decided_in_this_method": false}, "notes_on_the_results": {"notes": ["The basins leave out 8% of the cell, where the density is under 0.001 electrons per bohr³.", "The remaining notes are on the crystal's structure and ground state.", "The magnetic order is undecided, since the lowest states are too close to rank with confidence."]}, "run_times": {"this_property": ["Our DFT code, r²SCAN single point with Bader charges (28 atoms, 256 k-points, spin-polarised): 61 s on 16 vCPUs (AMD EPYC)."]}}